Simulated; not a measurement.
{"formula": "C8H17N3O5", "space_group": "P2_1", "property": "refractive index and optical absorption", "method": {"name": "r²SCAN+rVV10 by independent particles, moved to HSE06's gap, without excitons, local fields, phonons or spin–orbit coupling", "program": "dft", "known_error": "In our tests on three crystals of molecules or rare-gas atoms the refractive index was 6 to 9% too high, partly because their relaxed cells are denser than the measured ones."}, "notes": ["The onsets rest on HSE06's gap, which is too narrow in such crystals, and leave out excitons, which lower a real edge and so take back much of that error, or reverse it. In our two tests, that gap lay 0.3 and 0.4 eV above the measured edge of absorption.", "Coordinates of k are in the reciprocal axes of the conventional cell.", "The remaining notes are on the crystal's structure and ground state.", "In a crystal of molecules, the gap in r²SCAN+rVV10 was typically 35 to 45% narrower than by G₀W₀ in our tests."], "structure": {"cell": {"a": 10.041, "b": 4.69, "c": 11.891, "beta": 102.26}, "sites": [["C", "2a", 0.1153, 0, 0.1369], ["C", "2a", 0.1963, 0.1177, 0.8124], ["C", "2a", 0.2378, 0.8319, 0.2035], ["C", "2a", 0.261, 0.0106, 0.3977], ["C", "2a", 0.2901, 0.901, 0.7754], ["C", "2a", 0.3334, 0.2131, 0.4914], ["C", "2a", 0.3333, 0.7517, 0.1244], ["C", "2a", 0.3509, 0.9666, 0.6712], ["H", "2a", -0.0041, 0.5429, 0.5797], ["H", "2a", 0.0479, 0.0579, 0.1941], ["H", "2a", 0.0582, 0.8696, 0.0671], ["H", "2a", 0.1066, 0.6984, 0.5254], ["H", "2a", 0.1094, 0.1629, 0.7426], ["H", "2a", 0.1497, 0.1939, 0.1006], ["H", "2a", 0.1568, 0.0316, 0.8842], ["H", "2a", 0.2013, 0.6329, 0.2345], ["H", "2a", 0.2119, 0.2888, 0.6122], ["H", "2a", 0.2331, 0.7044, 0.7513], ["H", "2a", 0.2494, 0.3155, 0.8417], ["H", "2a", 0.3058, 0.4306, 0.4625], ["H", "2a", 0.3662, 0.747, 0.9411], ["H", "2a", 0.4003, 0.0886, 0.2991], ["H", "2a", 0.4435, 0.1929, 0.5025], ["H", "2a", 0.4615, 0.0144, 0.896], ["H", "2a", 0.4671, 0.6769, 0.8491], ["O", "2a", 0.0929, 0.5831, 0.5901], ["O", "2a", 0.157, 0.8768, 0.4084], ["O", "2a", 0.2837, 0.6009, 0.0385], ["O", "2a", 0.4475, 0.8218, 0.6539], ["O", "2a", 0.4549, 0.8407, 0.1475], ["N", "2a", 0.2917, 0.1677, 0.5986], ["N", "2a", 0.3103, 0.9915, 0.3029], ["N", "2a", 0.4046, 0.8319, 0.8727]], "relaxed_in": "r²SCAN+rVV10", "starting_structure": "a measured one from the Crystallography Open Database"}, "values": {"refractive_index_at_long_wavelengths": 1.57, "electronic_permittivity": 2.48, "refractive_index_at_589_nm": 1.59, "refractive_index_at_589_nm_by_polarisation": {"along b": 1.56, "at 46° from c": 1.58, "at 34° from a": 1.62}, "birefringence_at_long_wavelengths": 0.062, "birefringence_at_589_nm": 0.065, "abbe_number": 59, "onset_of_direct_absorption_at_1_per_μm_eV": 6.5, "onset_above_band_gap_eV": 0.09, "onset_of_direct_absorption_at_10_per_μm_eV": 6.77, "direct_absorption_at_589_nm_per_μm": 0, "efficiency_of_an_ideal_solar_cell_0.5_μm_thick_by_direct_absorption_percent": 0.0}, "ground_state": {"method": "r²SCAN+rVV10", "program": "dft", "energy_above_hull_meV_per_atom": 105, "magnetic_order": "none"}, "notes_on_the_results": {"notes": ["Every transition is moved up by 1.30 eV, which makes the least direct gap 6.50 eV, as in HSE06. The band gap in HSE06 is 6.42 eV, and without phonons nothing is absorbed between the two.", "The transition across r²SCAN+rVV10's least direct gap, at a point near k = (0.12, 0, 0.24), is weak: its Kane energy 2|p|²/m is 0.17 eV, as a mean over polarisations. The first transition at that point whose mean Kane energy is 1 eV or more lies 1.88 eV higher.", "Some polarisation reaches 1 per μm at 6.50 eV, and at 6.59 eV all of them do, a spread of 0.09 eV. The first polarisation lies at 13° from c and the last along b, 90° apart.", "Up to 14 eV, the mean ε₂, smoothed by 0.1 eV, has peaks of 1.6 at 7.2 eV, 1.5 at 8.3 eV, 1.6 at 9.9 eV and 1.7 at 10.6 eV."]}, "run_times": {"this_property": ["HSE06 single point with band energies (66 atoms, 12 k-points, bands at 9 k-points): 53 s on 16 vCPUs (AMD EPYC).", "r²SCAN+rVV10 single point with independent-particle optics (66 atoms, 30 k-points, 238 bands, k·p interpolation between the k-points): 40 s on 16 vCPUs (AMD EPYC).", "r²SCAN+rVV10 single point with independent-particle optics (66 atoms, 30 k-points, 1 k-point for the optics, 101 empty bands): 37 s on 16 vCPUs (AMD EPYC).", "Together these used 35 vCPU-minutes."]}}